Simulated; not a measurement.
{"material": "amorphous SiO₂/largely crystalline HfO₂ with an oxide layer of Pa, at 3.6×10¹⁴ cations/cm²", "family": "thinner and thicker dipole layers between amorphous silica and largely crystalline hafnia", "design": {"dopant": "Pa", "codopant": null, "share": 50, "cations": 4}, "added_cations_1e14_per_cm2": {"Pa": 3.63}, "method": "Learned potentials made this structure. NEP89 quenched the two films, and PET-MAD relaxed them, and then, with every mass set to 25 u, melted the middle of the stack at 5000 K, held it at 3200 K for 4.5 ps, cooled it to 1400 K in 9 ps and then to 100 K, and relaxed it. r²SCAN at 500 eV (PAW, Γ point, dipole correction) then relaxed it for up to 12 steps, towards 0.12 eV/Å. Atoms tagged 0 stayed where the potentials put them, and those tagged 2 moved as one body. The undoped stacks' and crystalline oxides' values were calculated beforehand in the DFT code, with the same PAW files. A threshold shift is the vacuum step of a blank, which is the same stack with a layer of HfO₂, less this stack's. The blank's layer has as many cations as this one. What HSE06 adds to the blank is taken from a blank with eight. No cell was tested for whether bonds still join the silica to the hafnia.", "check_against_measurements": "At this dose the method failed its check. With La, Al and Y, mean shifts from the blank were 0.165 V off, where predicting no shift gives 0.166, though the three came out in the measured order. From the stack with no layer, which wasn't the check's zero, they were 0.05 V off. The measured values were interpolated or scaled from other doses, and the other elements and quantities are unchecked at this one. No measured shift was compared for Pa.", "limits": "There is no silicon channel, gate metal or fixed charge, and the layer was put at the interface by hand. The potentials have no explicit long-range electrostatics. PET-MAD's energies favour large dipoles more than r²SCAN's do, so it probably exaggerates differences between layers. The slab's free faces can set its gap. The melt's height is fixed by an assumed volume for each oxide, which the added thickness mostly repeats.", "note": "This is one small glass. Its step scatters from glass to glass by 0.6 to 1.2 V, depending on the layer, so only the mean of many is a prediction. A state's shares are as the DFT code divides it among the atoms, and another division would give other shares.", "zero_of_the_shifts": "The blank only adds HfO₂ to HfO₂, which should shift nothing, yet its vacuum step lies 0.21 ± 0.05 V from that of the stack with no layer, for an unknown cause. So the zero of these shifts is unsure by about that much, and those from the blank were mostly more negative than the measured ones.", "threshold_shift_of_all_cells_V": {"mean": -0.233, "standard_error": 0.067, "cells": 126, "mean_from_the_stack_with_no_layer": -0.027}, "r2SCAN": {"vacuum_step_hafnia_less_silica_eV": -1.666, "slab_gap_eV": 2.204, "highest_filled_state_shares": {"O": 0.76, "Si": 0.02, "Hf": 0.0, "Pa": 0.22}, "lowest_empty_state_shares": {"O": 0.1, "Si": 0.01, "Hf": 0.0, "Pa": 0.89}, "threshold_shift_V": -0.65, "largest_force_left_eV_per_angstrom": 0.069, "dopants": {"Pa": {"effective_coordination_number": 4.78, "oxygen_bond_angstrom": 2.141, "share_of_its_oxygens_on_Si": 0.47, "share_of_its_oxygens_on_Hf": 0.53}}, "Si_O_Si_bridges": 37, "oxygens_on_one_Si": 22, "O_O_bonds": 0}, "structure_from_the_learned_potentials": {"cell_angstrom": [10.5, 10.5, 28.0], "elements": "O O Si O Si O O O O O Si Si O O O O O O O Si O O Si O O O O O Si O O O O Si O Si O Si O O Si O O O Si O O O Si O Si Si Si Si Si O O O O O O O O O Si Si Si Si O Si O Si Hf O O O Hf Hf O O O O O O Hf Hf O O O O O O O O O O O O O O O Hf Hf O O Hf Hf O O Hf Hf O O O Hf O O Hf Hf Hf O Hf O O O O O Hf O O Hf Hf O Hf O O O O Hf Hf O O Hf Hf Pa O O O O O O Pa O O Pa Pa O O", "tags": "00010011011110000011101100110101000001010110010010111111110011111000000011221221212122212111122122222211211112222122112211212112221121111212111211111111111111", "positions_angstrom": [[3.497, 2.172, 6.151], [4.709, 10.22, 8.478], [0.591, 2.062, 8.513], [7.553, 2.646, 9.384], [2.102, 1.363, 6.161], [1.678, 7.81, 5.053], [0.9, 2.19, 10.125], [3.159, 2.786, 11.486], [9.574, 1.588, 8.169], [8.641, 0.337, 10.263], [6.835, 4.088, 9.711], [8.261, 6.356, 11.583], [5.416, 3.899, 10.487], [1.025, 2.388, 5.496], [9.637, 4.157, 6.244], [4.038, 8.484, 5.705], [7.383, 0.137, 8.12], [5.687, 0.768, 6.311], [4.629, 7.071, 10.778], [2.54, 1.276, 15.878], [0.713, 3.817, 12.502], [10.448, 8.305, 8.786], [4.418, 0.989, 9.414], [7.662, 4.95, 10.891], [1.365, 6.654, 7.434], [8.922, 6.267, 7.864], [8.46, 7.354, 10.312], [2.347, 7.847, 9.688], [2.509, 8.99, 5.811], [0.022, 5.85, 9.884], [2.26, 10.498, 5.286], [2.936, 0.702, 9.998], [4.19, 7.248, 8.082], [8.236, 1.189, 8.988], [9.948, 6.637, 5.518], [6.011, 10.142, 7.452], [7.526, 5.428, 5.824], [3.619, 6.822, 9.544], [5.747, 3.474, 6.226], [9.596, 3.475, 17.129], [4.978, 2.168, 6.765], [7.22, 6.84, 12.801], [1.061, 0.565, 19.318], [4.911, 2.234, 8.408], [9.001, 5.64, 6.373], [4.562, 8.313, 13.07], [5.216, 6.1, 6.186], [1.629, 1.094, 7.71], [2.085, 1.54, 11.102], [0.963, 3.523, 7.873], [4.059, 6.98, 12.328], [9.584, 6.956, 9.183], [8.317, 10.382, 11.754], [4.833, 2.746, 11.466], [7.958, 1.189, 14.138], [2.972, 5.347, 9.706], [1.737, 2.664, 15.737], [2.498, 6.571, 12.316], [6.573, 4.87, 8.279], [2.074, 9.091, 7.364], [9.619, 9.628, 12.323], [5.485, 2.926, 12.914], [5.657, 7.789, 15.496], [5.248, 1.319, 10.776], [5.858, 7.664, 17.092], [6.244, 4.941, 6.672], [4.938, 7.596, 6.714], [1.471, 7.997, 8.359], [6.199, 8.6, 6.986], [1.042, 6.544, 5.835], [1.518, 5.007, 5.551], [0.704, 3.779, 6.27], [0.896, 10.002, 17.563], [4.668, 1.168, 19.366], [6.384, 6.517, 21.132], [9.884, 3.994, 20.942], [6.575, 1.837, 19.008], [8.133, 5.402, 21.424], [8.129, 9.281, 22.878], [4.381, 5.5, 19.296], [6.383, 3.992, 20.94], [8.163, 0.657, 19.361], [2.883, 6.516, 21.133], [9.707, 8.735, 17.483], [4.633, 5.402, 21.424], [1.132, 0.154, 21.41], [8.136, 6.842, 22.944], [6.338, 6.066, 17.327], [9.882, 1.273, 21.124], [6.224, 3.37, 17.548], [6.739, 0.905, 17.184], [9.579, 6.107, 12.51], [3.558, 3.188, 17.727], [4.63, 9.282, 22.882], [4.633, 6.841, 22.947], [1.084, 5.876, 19.237], [6.38, 9.245, 20.928], [4.631, 4.028, 22.893], [9.883, 6.519, 21.122], [4.631, 1.586, 22.938], [9.883, 9.248, 20.926], [6.384, 7.991, 22.514], [4.643, 4.796, 17.42], [5.16, 4.072, 15.437], [2.883, 9.242, 20.928], [6.389, 8.616, 13.768], [5.757, 2.045, 15.84], [9.794, 0.737, 17.346], [8.244, 8.45, 15.043], [1.132, 5.402, 21.423], [9.883, 7.99, 22.509], [1.134, 4.028, 22.895], [1.132, 1.585, 22.94], [1.079, 3.075, 18.724], [2.883, 7.991, 22.515], [2.882, 1.269, 21.122], [4.804, 5.697, 13.073], [2.96, 6.965, 18.854], [9.883, 2.735, 22.522], [6.382, 2.735, 22.52], [4.469, 7.872, 17.926], [0.402, 10.18, 13.693], [8.131, 4.028, 22.896], [7.02, 9.526, 12.102], [2.881, 3.992, 20.939], [1.443, 8.303, 18.503], [2.838, 5.792, 17.143], [4.631, 0.153, 21.408], [1.128, 6.841, 22.944], [6.382, 1.269, 21.126], [8.196, 9.869, 16.628], [2.804, 1.941, 19.056], [8.132, 1.586, 22.942], [10.021, 7.14, 18.847], [8.127, 3.213, 19.077], [7.005, 8.67, 17.604], [4.024, 1.294, 15.282], [1.131, 9.281, 22.88], [9.769, 2.063, 18.866], [8.132, 0.156, 21.409], [7.43, 2.606, 14.766], [7.967, 5.293, 15.204], [8.048, 4.772, 17.65], [2.882, 2.735, 22.518], [6.41, 4.686, 13.818], [2.651, 0.724, 17.44], [1.523, 0.031, 15.477], [0.65, 5.324, 15.056], [1.555, 0.723, 12.37], [0.499, 8.304, 14.36], [8.396, 5.908, 19.25], [1.458, 4.945, 11.238], [9.76, 6.086, 17.149], [9.324, 0.544, 14.755], [1.051, 4.369, 16.875], [9.641, 6.77, 14.686], [8.122, 1.326, 12.556], [6.765, 0.17, 14.715]]}, "structure_after_r2SCAN": {"cell_angstrom": [10.5, 10.5, 28.0], "elements": "O O Si O Si O O O O O Si Si O O O O O O O Si O O Si O O O O O Si O O O O Si O Si O Si O O Si O O O Si O O O Si O Si Si Si Si Si O O O O O O O O O Si Si Si Si O Si O Si Hf O O O Hf Hf O O O O O O Hf Hf O O O O O O O O O O O O O O O Hf Hf O O Hf Hf O O Hf Hf O O O Hf O O Hf Hf Hf O Hf O O O O O Hf O O Hf Hf O Hf O O O O Hf Hf O O Hf Hf Pa O O O O O O Pa O O Pa Pa O O", "tags": "00010011011110000011101100110101000001010110010010111111110011111000000011221221212122212111122122222211211112222122112211212112221121111212111211111111111111", "positions_angstrom": [[3.497, 2.172, 6.151], [4.709, 10.22, 8.478], [0.591, 2.062, 8.513], [7.568, 2.636, 9.412], [2.102, 1.363, 6.161], [1.678, 7.81, 5.053], [0.934, 2.209, 10.112], [3.228, 2.789, 11.499], [9.574, 1.588, 8.169], [8.742, 0.258, 10.167], [6.851, 4.08, 9.696], [8.362, 6.329, 11.532], [5.458, 3.891, 10.507], [1.025, 2.388, 5.496], [9.637, 4.157, 6.244], [4.038, 8.484, 5.705], [7.383, 0.137, 8.12], [5.687, 0.768, 6.311], [4.688, 7.06, 10.725], [2.745, 1.212, 15.645], [0.78, 3.665, 12.368], [10.448, 8.305, 8.786], [4.43, 0.988, 9.405], [7.707, 4.923, 10.891], [1.365, 6.654, 7.434], [8.922, 6.267, 7.864], [8.487, 7.349, 10.289], [2.347, 7.819, 9.69], [2.509, 8.99, 5.811], [0.027, 5.829, 9.858], [2.26, 10.498, 5.286], [2.956, 0.727, 9.998], [4.19, 7.248, 8.082], [8.236, 1.189, 8.988], [9.948, 6.637, 5.518], [6.011, 10.142, 7.452], [7.526, 5.428, 5.824], [3.627, 6.8, 9.532], [5.747, 3.474, 6.226], [9.897, 3.448, 16.95], [4.978, 2.168, 6.765], [7.359, 6.786, 12.787], [1.359, 0.462, 19.096], [4.911, 2.234, 8.408], [9.001, 5.64, 6.373], [4.696, 8.258, 13.03], [5.216, 6.1, 6.186], [1.629, 1.094, 7.71], [2.118, 1.587, 11.092], [0.963, 3.523, 7.873], [4.174, 6.935, 12.286], [9.609, 6.948, 9.157], [8.474, 10.271, 11.648], [4.89, 2.704, 11.458], [8.111, 1.136, 13.997], [2.992, 5.325, 9.727], [1.942, 2.605, 15.542], [2.623, 6.505, 12.314], [6.573, 4.87, 8.279], [2.074, 9.091, 7.364], [9.782, 9.503, 12.189], [5.624, 2.847, 12.876], [5.821, 7.805, 15.445], [5.292, 1.287, 10.757], [6.097, 7.636, 17.022], [6.244, 4.941, 6.672], [4.938, 7.596, 6.714], [1.471, 7.997, 8.359], [6.199, 8.6, 6.986], [1.042, 6.544, 5.835], [1.518, 5.007, 5.551], [0.704, 3.779, 6.27], [1.165, 9.922, 17.358], [4.941, 1.104, 19.124], [6.662, 6.383, 20.884], [10.162, 3.86, 20.694], [6.849, 1.776, 18.796], [8.412, 5.267, 21.176], [8.408, 9.147, 22.63], [4.635, 5.392, 19.088], [6.662, 3.858, 20.692], [8.435, 0.558, 19.102], [3.161, 6.382, 20.886], [9.931, 8.704, 17.387], [4.911, 5.268, 21.176], [1.41, 0.02, 21.162], [8.415, 6.708, 22.696], [6.572, 6.036, 17.197], [10.161, 1.139, 20.876], [6.469, 3.326, 17.354], [6.968, 0.866, 16.97], [9.698, 6.05, 12.432], [3.812, 3.121, 17.458], [4.909, 9.148, 22.634], [4.912, 6.707, 22.699], [1.339, 5.762, 18.999], [6.659, 9.111, 20.681], [4.91, 3.894, 22.645], [10.162, 6.385, 20.874], [4.909, 1.452, 22.691], [10.162, 9.114, 20.679], [6.662, 7.857, 22.267], [4.894, 4.752, 17.216], [5.405, 4.05, 15.244], [3.161, 9.108, 20.68], [6.517, 8.611, 13.712], [5.929, 1.998, 15.64], [10.096, 0.69, 17.137], [8.417, 8.42, 14.958], [1.41, 5.268, 21.175], [10.162, 7.855, 22.261], [1.412, 3.894, 22.647], [1.411, 1.451, 22.693], [1.363, 2.987, 18.49], [3.161, 7.857, 22.267], [3.16, 1.134, 20.875], [4.978, 5.655, 12.987], [3.203, 6.895, 18.681], [10.161, 2.601, 22.274], [6.661, 2.6, 22.272], [4.724, 7.848, 17.874], [0.51, 10.102, 13.587], [8.41, 3.894, 22.649], [7.175, 9.432, 12.012], [3.16, 3.858, 20.691], [1.692, 8.192, 18.261], [3.107, 5.755, 16.941], [4.91, 0.018, 21.16], [1.406, 6.706, 22.696], [6.661, 1.135, 20.878], [8.437, 9.837, 16.555], [3.086, 1.873, 18.82], [8.411, 1.452, 22.695], [10.276, 7.066, 18.654], [8.4, 3.129, 18.839], [7.252, 8.628, 17.531], [4.215, 1.234, 15.023], [1.41, 9.146, 22.633], [10.054, 2.009, 18.65], [8.411, 0.021, 21.161], [7.623, 2.568, 14.608], [8.13, 5.22, 15.108], [8.282, 4.694, 17.406], [3.161, 2.6, 22.27], [6.605, 4.644, 13.64], [2.907, 0.669, 17.205], [1.728, -0.041, 15.286], [0.84, 5.3, 14.896], [1.623, 0.731, 12.348], [0.638, 8.237, 14.305], [8.665, 5.81, 19.016], [1.456, 4.964, 11.24], [10.011, 6.065, 16.916], [9.443, 0.46, 14.651], [1.328, 4.329, 16.678], [9.791, 6.719, 14.617], [8.331, 1.235, 12.425], [6.864, 0.167, 14.514]]}, "run_times": ["melt and quench of 2 cells with the learned potential PET-MAD, 64 runs (158 atoms): 2,570 to 5,644 s each on 4 vCPUs (AMD EPYC, Intel Xeon).", "r²SCAN relaxation, 128 runs (158 atoms): 248 to 4,506 s each on 16 vCPUs (AMD EPYC, Intel Xeon).", "HSE06 single point, 4 runs (158 atoms): 393 to 903 s each on 16 vCPUs (AMD EPYC, Intel Xeon)."]}